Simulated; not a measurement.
{"formula": "Ba2SiO4", "space_group": "Pnma", "property": "Seebeck coefficient against doping and temperature", "of": {"carriers": "electrons"}, "method": {"name": "Boltzmann equation at a constant relaxation time, on HSE06's bands with spin–orbit coupling, as our own script fitted them to its levels and r²SCAN's", "program": "The DFT code and BoltzTraP2 26.3.1"}, "notes": ["BoltzTraP2 interpolated the bands from 115 k-points that symmetry leaves distinct, and misses further points near the edges by about 2 meV.", "Each mass is that of one parabolic band with as many electrons and the same conductivity or Seebeck coefficient.", "The values without an axis are for grains of all orientations side by side.", "While one sign of carrier conducts, the coefficient depends on how the relaxation time changes with energy, and not on its length. The second set of values has scattering in proportion to the density of states, which in doped crystals missed measurements by more, nearly always falling short, and sometimes had the wrong sign.", "Doping only moves the Fermi level in the static crystal's bands, which is crude at 10²¹ per cm³. Phonon drag and polarons are left out, and whether the crystal can be so doped or so heated isn't calculated.", "The remaining notes are on the crystal's structure and ground state.", "The gap in r²SCAN is typically 20 to 30% too narrow, by our tests."], "caution": "Some of these results are doubtful; see the notes after them.", "structure": {"cell": {"a": 7.521, "b": 5.802, "c": 10.257}, "sites": [["Ba", "4c", 0.0086, 0.25, 0.1943], ["Ba", "4c", 0.3389, 0.25, 0.9155], ["Si", "4c", 0.272, 0.25, 0.5794], ["O", "4c", 0.1941, 0.25, 0.4291], ["O", "4c", 0.4885, 0.25, 0.584], ["O", "8d", 0.1929, 0.0189, 0.6498]], "relaxed_in": "r²SCAN", "starting_structure": "a calculated one from the Materials Project"}, "values": {"net_doping_per_cm3": [1e+18, 1e+19, 1e+20, 1e+21], "seebeck_coefficient_microvolt_per_K": {"300 K": [-464, -272, -117, -40], "600 K": [-574, -377, -195, -86], "900 K": [-647, -450, -261, -126]}, "seebeck_coefficient_with_scattering_by_density_of_states_microvolt_per_K": {"300 K": [-400, -210, -69, 37], "600 K": [-498, -302, -124, 16], "900 K": [-557, -359, -170, -15]}, "seebeck_coefficient_by_axis_microvolt_per_K": {"a": {"300 K": [-463, -270, -114, -58], "600 K": [-577, -381, -202, -109], "900 K": [-663, -466, -279, -145]}, "b": {"300 K": [-467, -275, -123, -50], "600 K": [-584, -388, -207, -101], "900 K": [-667, -469, -281, -147]}, "c": {"300 K": [-463, -271, -114, -8], "600 K": [-561, -364, -178, -35], "900 K": [-616, -418, -225, -66]}}, "conductivity_over_relaxation_time_1e18_per_ohm_m_s": {"300 K": [0.039, 0.39, 3.9, 26], "600 K": [0.038, 0.37, 3.7, 25], "900 K": [0.032, 0.32, 3.1, 23]}, "conductivity_over_relaxation_time_by_axis_1e18_per_ohm_m_s": {"a": {"300 K": [0.028, 0.28, 2.8, 22], "600 K": [0.027, 0.27, 2.6, 21], "900 K": [0.024, 0.24, 2.4, 20]}, "b": {"300 K": [0.041, 0.41, 4.2, 35], "600 K": [0.041, 0.41, 4.2, 33], "900 K": [0.038, 0.38, 3.8, 32]}, "c": {"300 K": [0.048, 0.48, 4.7, 23], "600 K": [0.044, 0.44, 4.2, 20], "900 K": [0.035, 0.34, 3.2, 17]}}, "fermi_level_above_the_conduction_band_bottom_eV": {"300 K": [-0.07, -0.01, 0.09, 0.32], "600 K": [-0.21, -0.08, 0.06, 0.29], "900 K": [-0.37, -0.19, 0.0, 0.25]}, "conductivity_mass_in_electron_masses": {"300 K": [0.72, 0.72, 0.72, 1.1], "600 K": [0.75, 0.75, 0.77, 1.1], "900 K": [0.87, 0.87, 0.9, 1.2]}, "seebeck_mass_in_electron_masses": {"300 K": [0.8, 0.81, 0.94, 1.4], "600 K": [0.93, 0.94, 0.99, 1.5], "900 K": [1.1, 1.1, 1.2, 1.6]}, "highest_power_factor_over_relaxation_time_1e10_W_per_m_K2_s": {"300 K": 5.5, "600 K": 18, "900 K": 36}, "doping_at_that_power_factor_per_cm3": {"300 K": 1e+20, "600 K": 1e+21, "900 K": 1e+21}, "seebeck_coefficient_at_that_power_factor_microvolt_per_K": {"300 K": -101, "600 K": -86, "900 K": -126}, "with_a_coefficient_of_at_least_100_microvolt_per_K": {"highest_power_factor_over_relaxation_time_1e10_W_per_m_K2_s": {"600 K": 16}, "doping_at_that_power_factor_per_cm3": {"600 K": 5e+20}, "seebeck_coefficient_at_that_power_factor_microvolt_per_K": {"600 K": -101}}, "gap_of_these_bands_eV": 6.42}, "ground_state": {"method": "r²SCAN", "program": "dft", "energy_above_hull_meV_per_atom": 0, "magnetic_order": "none"}, "notes_on_the_results": {"notes": ["The bands are r²SCAN's, corrected by a fit to HSE06's own levels at 48 k-points. Near the edges the fit misses a point that is left out of it by about 14 meV, on average.", "The bands have a gap of 6.42 eV, against a gap of 5.40 eV in r²SCAN with spin–orbit coupling.", "Within 0.3 eV of their bottom, the conduction bands have minima at Γ (one valley) and at Γ (one valley, 0.07 eV higher). Near the conduction band's bottom the fit misses one of HSE06's own levels by 58 meV, so a valley there may be only the fit's, and the electrons' masses and coefficients may be well off.", "The highest power factor is sought among the dopings of 10¹⁷ to 10²¹ per cm³ that give the coefficient the carriers' own sign, and leave the Fermi level within 0.5 eV of the gap. At 600 and 900 K it is still rising at one of those limits. At 600 K its coefficient is under 100 μV/K in size, so the carriers' own conduction of heat would leave a poor thermoelectric."], "on_the_method": {"known_error": "In our only tests with gaps over 1 eV in r²SCAN, on three oxides and TiCoSb, whose gaps reach 2.2 eV, it fell short of all 14 measured coefficients, typically by a third."}}, "run_times": {"this_property": ["r²SCAN+SOC single point with band energies, 7 runs (28 atoms, 24 k-points): from 18 s (bands at 12 k-points) to 64 s (bands at 41 k-points) on 16 vCPUs (AMD EPYC), summing to 3.9 min.", "Gaussian-process model of a hybrid's correction to the bands, 4 runs: 1 to 3 s each on 4 vCPUs (AMD EPYC), summing to 7 s.", "HSE06+SOC single point with band energies, 6 runs (28 atoms, 12 k-points, light settings): from 1.7 min (bands at 6 k-points) to 2.2 min (bands at 9 k-points) on 32 vCPUs (AMD EPYC), summing to 12 min.", "BoltzTraP2, band interpolation and Boltzmann transport (28 atoms, 30 bands, 115 irreducible k-points): 8 s on 4 vCPUs (AMD EPYC).", "BoltzTraP2, band interpolation and search for valleys (28 atoms, 30 bands, 115 irreducible k-points): 3 s on 4 vCPUs (AMD EPYC).", "Together these used 7.5 vCPU-hours."]}}